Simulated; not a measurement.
{"step": "HF* → F* + H*", "face": "ε-TaN(10-11)", "about": "Part of a network of reactions for the thermal atomic layer deposition of TaN on itself. The slab was cut from the crystal at rev-vdW-DF2's lattice (a = 5.210, c = 2.913 Å), and is 9.2 Å thick, with its lowest 58% of atoms held and N outermost. In rev-vdW-DF2 it had the lowest surface energy of 12 endings with the film's own formula, of 4 low-index faces that aren't polar, each in its smallest cell. In rev-vdW-DF2's tests of this slab with Cl, CO and an adatom, a finer k-mesh than the energies' moved an energy of adsorption by up to 0.02 eV (0.7%), a wider cell (where the site was the same) by 0.006 eV (0.3%), and more held layers by 0.03 eV (1.1%), where the percentages are of those energies' mean size. Vibrations are taken on a rigid slab, so by the reduced mass the stretch of a bond to one of its N, other than H's, can be a quarter or more too low. The film is taken to be this form of the crystal, though it may grow in another, or be amorphous.", "method": "Plane-wave PAW DFT in our DFT code. rev-vdW-DF2 made the structures and vibrations, from starts that learned potentials proposed, and r²SCAN+rVV10, optB88-vdW and RPBE are single points on those structures. optB88-vdW is close kin to rev-vdW-DF2, so their agreement shows little, and RPBE has no dispersion, so it binds large fragments too weakly. A star marks what is adsorbed. Each fragment is alone in its cell on a clean face, where a film that grows is crowded and rough. Energies are electronic, with no zero-point energy unless they say so. The slab is Ta48N48, with its lowest 56 atoms held, in a cell of 1.12 nm² by 25 Å, with a dipole correction. Its k-mesh is 2×2 shifted for structures and 3×3 shifted for energies, which are extrapolated from a Gaussian smearing of 0.2 eV. Each energy had a search for lower electronic states. rev-vdW-DF2's also tested for a magnet, and the other methods have spin only where it found one. Wavenumbers are with the slab held still, so by the reduced mass the stretch of a bond to one of its atoms is too low, by up to about half where that atom is much the lighter. Reactants and products are each at their lowest found, and apart, from runs that aren't among those timed here. Free molecules and solids were relaxed in rev-vdW-DF2 too, in cells and meshes of their own, and each method has one cutoff for them and the slab. Atoms count as bonded within 1.22 times the sum of their covalent radii plus 0.1 Å, and hollows of different stacking aren't told apart.", "search": "The learned potential PET-MAD began 18 scans and 40 guesses with the bonds half made, and refined the lowest, which it also tried at 24 other places. Another learned potential climbed from 32 copies of the lowest tops. DFT tried 2 of the lowest paths, and a lower one may exist. Moves between sites and conformers are taken to be faster than the step. One calculator jumped between all these structures, which is the likely cause of any warning on its trajectory's energy.", "known_errors": ["Against 15 barriers of small molecules on Ru, Rh, Ir and NiAl, derived from measurements (three are those of functionals that match molecular beams, one of them RPBE), the mean absolute error was 0.41 eV (46% of the mean size) in rev-vdW-DF2, 0.50 (55%) in r²SCAN+rVV10, 0.35 (39%) in optB88-vdW and 0.16 (18%) in RPBE. On average rev-vdW-DF2 put the 7 from the gas 0.56 eV (77%) too low, the 5 splittings on the surface 0.29 eV (31%) too low and the 3 recombinations 0.28 eV (22%) too high. In rev-vdW-DF2, 29 differences between them of over 0.2 eV (0.87 on average) were 58% off, and 86% had the right sign. So rev-vdW-DF2 missed our pass mark (0.2 eV and 25%, with differences under 50% off and 85% right in sign). RPBE met it. Trends between faces are barely tested. No measured case had a halogen, a precursor or a large ligand, or was on Mo or a silicide.", "A random 162 steps were searched again on PET-MAD alone, about three times as hard and from another seed. In rev-vdW-DF2 its top was over 0.1 eV lower (about 14% of a typical barrier) in 24, and that much higher in 11. Only 10 of the lower ones were converged saddles that lead to the products, and those were at most 0.5 eV lower.", "As a test of the program alone, VASP made r²SCAN+rVV10 single points on the same structures for 1099 steps of smaller fragments without spin. Its barriers differed from our DFT code's by a mean 0.004 eV (0.6% of their mean size), and by at most 0.03."], "outcome": "On the lowest proposed path DFT found no saddle, and its start relaxed straight to the products. The top is no stationary point: DFT relaxed it with its reacting coordinates held where PET-MAD's path was highest, and with springs on any other bond within the adsorbate that was about to part.", "top_above_the_free_molecule_eV": {"rev-vdW-DF2": -0.79, "r²SCAN+rVV10": -0.97, "optB88-vdW": -0.81, "RPBE": -0.4, "range": "0.57 eV, 77% of their mean size (0.18 eV without RPBE)", "signs": "agree"}, "rates": {"about": "By transition-state theory, at kT/h over the highest in free energy of the top and the two sides, with no tunnelling, diffusion or count of equivalent paths. Where two fragments meet, a constant is per site, and is to be multiplied by both coverages. The adsorbate's atoms vibrate harmonically on a rigid slab, with imaginary modes and those under 50 cm⁻¹ raised to that, which understates the entropy of what is loosely bound.", "°C": [200, 300, 400], "backward": {"rev-vdW-DF2_zero_point_change_to_the_top_eV": 0.02, "rev-vdW-DF2_prefactor_over_the_top_at_300_°C_per_s": "9.7e+12", "log10_rate_constant_per_s": {"rev-vdW-DF2": [-14.4, -9.6, -6.2], "r²SCAN+rVV10": [-15.4, -10.4, -6.9], "optB88-vdW": [-15.3, -10.4, -6.8], "RPBE": [-14.7, -9.8, -6.4], "range": [1.0, 0.8, 0.7], "range_without_RPBE": [1.0, 0.8, 0.7]}}}, "in_rev-vdW-DF2": {"apart": {"F*": "F to 1 Ta", "H*": "H to 2 Ta"}, "along_the_path": {"top": {"eV_against_the_top_on_the_structures_mesh": 0.0, "parting_F1–H2_Å": 0.98, "bonded": "F to 1 Ta"}, "after": {"eV_against_the_top_on_the_structures_mesh": -1.06, "parting_F1–H2_Å": 2.08, "bonded": "F to 1 Ta; H to 1 N"}}, "at_the_top": {"bonds_to_the_slab_Å": {"F1–Ta(s)": [2.26]}, "own_bonds_Å": {"F1–H2": 0.98}, "bader_charge_e": -0.06, "bader_charges_e": {"F1": -0.75, "H2": 0.69}, "work_function_eV": {"clean": 4.28, "with_it": 4.29}, "d_band_centre_of_the_bonded_atoms_when_clean_eV": 0.78, "largest_move_of_a_slab_atom_Å": 0.05, "wavenumbers_cm-1": "94i 80 226 492 697 2929", "structure_Å": "F1 0.00 0.00 1.38; H2 -0.77 0.26 0.82; Ta(s) 1.20 0.25 -0.52"}}, "notes": ["HF* has no energy, as it relaxed to F* + H*.", "Another path has a saddle in rev-vdW-DF2, at +0.22 eV from this top.", "No barrier was sought between the gas and its adsorbed state."], "run_times": ["a search for a fragment's poses with the learned potential PET-MAD (98 atoms): 301 s on 16 vCPUs (Intel Xeon).", "a search for a step's saddles with the learned potential PET-MAD (98 atoms): 793 s on 16 vCPUs (AMD EPYC).", "rev-vdW-DF2 search for a saddle and its ends in our DFT code, with the learned potential PET-MAD choosing the steps, 2 runs (98 atoms): 859 to 941 s each on 16 vCPUs (AMD EPYC).", "rev-vdW-DF2 relaxation of a slab in our DFT code (96 atoms): 72 s on 16 vCPUs (AMD EPYC).", "rev-vdW-DF2 single point on a slab in our DFT code, with a search for lower electronic states, 3 runs (96 to 98 atoms): 51 to 1,028 s each on 16 vCPUs (AMD EPYC, Intel Xeon).", "r²SCAN+rVV10 single point on a slab in our DFT code, with a search for lower electronic states, 2 runs (96 to 98 atoms): 238 to 514 s each on 16 vCPUs (AMD EPYC, Intel Xeon).", "optB88-vdW single point on a slab in our DFT code, with a search for lower electronic states, 2 runs (96 to 98 atoms): 76 to 78 s each on 16 vCPUs (AMD EPYC).", "RPBE single point on a slab in our DFT code, with a search for lower electronic states, 2 runs (96 to 98 atoms): 153 to 243 s each on 16 vCPUs (Intel Xeon).", "searches for saddles and their ends with a learned potential, and not DFT (98 atoms): 19 s on one shared H100.", "rev-vdW-DF2 force constants of an adsorbate by finite differences in our DFT code (98 atoms): 453 s on 16 vCPUs (Intel Xeon)."]}